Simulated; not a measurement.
{"formula": "TlC6OF5", "space_group": "P-1", "property": "dielectric response", "method": {"name": "r²SCAN perturbation theory for the field, and r²SCAN+rVV10 finite displacements for the vibrations, at 0 K", "program": "dft", "known_error": "In our tests against measurements, in r²SCAN, electronic permittivities of main-group and closed-shell compounds were typically 4% too high (65 crystals), and static ones under 20 were 4% off (85, mostly measured at room temperature)."}, "notes": ["The indices and the reflectance, at normal incidence, hold well below the gap and above the vibrations, and the polarisability is by Clausius and Mossotti's relation. A single permittivity is a mean over directions, and the single index and the reflectance follow from the mean electronic permittivity. The principal indices are listed lowest first, and the birefringence is their spread.", "Tensors have x along a and y in the plane of a and b, and a Born tensor is that of the atom at its site's listed position, with a row for each direction of the field. An element's sites are numbered in the structure's order.", "The listed frequencies are harmonic, at Γ and transverse, with each degenerate set given once. Stability away from Γ wasn't calculated.", "The values leave out spin–orbit coupling.", "The remaining notes are on the crystal's structure and ground state.", "The gap in r²SCAN+rVV10 is typically 20 to 30% too narrow, by our tests."], "structure": {"cell": {"a": 4.161, "b": 8.913, "c": 9.683, "alpha": 109.17, "beta": 102.21, "gamma": 88.6}, "sites": [["Tl", "2i", 0.1975, 0.344, 0.3215], ["C", "2i", 0.0097, 0.8825, 0.3057], ["C", "2i", 0.0241, 0.2258, 0.6232], ["C", "2i", 0.2023, 0.1278, 0.8288], ["C", "2i", 0.2679, 0.3501, 0.6801], ["C", "2i", 0.4462, 0.2485, 0.8895], ["C", "2i", 0.4768, 0.3555, 0.8164], ["O", "2i", 0.2927, 0.454, 0.6127], ["F", "2i", 0.1715, 0.0232, 0.8979], ["F", "2i", 0.1918, 0.7869, 0.5063], ["F", "2i", 0.252, 0.9959, 0.3648], ["F", "2i", 0.2789, 0.5309, 0.1214], ["F", "2i", 0.3446, 0.7394, 0.9811]], "relaxed_in": "r²SCAN+rVV10", "starting_structure": "a measured one from the Crystallography Open Database"}, "values": {"static_permittivity": 5.07, "electronic_permittivity": 2.91, "ionic_permittivity": 2.16, "refractive_index": 1.71, "principal_refractive_indices": [1.529, 1.751, 1.826], "birefringence": 0.297, "reflectance_below_the_gap": 0.068, "electronic_polarisability_Å3_per_formula_unit": 15.4, "static_permittivity_tensor": [[5.95, 0.49, 0.15], [0.49, 4.66, -0.53], [0.15, -0.53, 4.61]], "electronic_permittivity_tensor": [[2.79, 0.3, 0.23], [0.3, 3.07, -0.31], [0.23, -0.31, 2.88]], "born_charges_e": [{"site": "Tl", "mean": 1.68, "tensor": [[1.71, 0.21, -0.08], [0.13, 1.6, -0.2], [-0.05, -0.15, 1.72]]}, {"site": "C1", "mean": 0.78, "tensor": [[0.9, 0.54, 0.46], [0.82, 0.93, 0.45], [0.41, 0.23, 0.52]]}, {"site": "C2", "mean": 0.41, "tensor": [[0.38, -0.14, 0.68], [-0.3, -0.22, -0.23], [0.66, 0.04, 1.08]]}, {"site": "C3", "mean": 0.55, "tensor": [[0.03, 0.32, -0.22], [0.26, 1.33, -0.71], [-0.21, -0.61, 0.28]]}, {"site": "C4", "mean": 0.86, "tensor": [[-0.01, 0.37, -0.3], [0.46, 2.09, -1.17], [-0.35, -1.22, 0.51]]}, {"site": "C5", "mean": 0.82, "tensor": [[0.52, 0.04, 0.55], [-0.05, 0.41, -0.32], [0.67, -0.3, 1.52]]}, {"site": "C6", "mean": 0.43, "tensor": [[0.85, 0.55, 0.56], [0.59, 0.23, 0.67], [0.43, 0.57, 0.2]]}, {"site": "O", "mean": -1.78, "tensor": [[-1.28, -0.36, 0.27], [-0.41, -2.5, 0.9], [0.26, 0.88, -1.56]]}, {"site": "F1", "mean": -0.75, "tensor": [[-0.2, -0.38, 0.08], [-0.37, -1.5, 0.62], [0.09, 0.6, -0.54]]}, {"site": "F2", "mean": -0.73, "tensor": [[-0.65, 0.1, -0.63], [0.02, -0.36, 0.27], [-0.47, 0.28, -1.19]]}, {"site": "F3", "mean": -0.77, "tensor": [[-0.86, -0.66, -0.39], [-0.73, -1.02, -0.4], [-0.39, -0.34, -0.43]]}, {"site": "F4", "mean": -0.71, "tensor": [[-0.88, -0.66, -0.36], [-0.52, -0.7, -0.2], [-0.4, -0.33, -0.56]]}, {"site": "F5", "mean": -0.78, "tensor": [[-0.51, 0.08, -0.62], [0.11, -0.3, 0.33], [-0.66, 0.34, -1.54]]}], "infrared_active_frequencies_cm-1": [32, 45, 79, 84, 91, 104, 180, 181, 231, 244, 268, 276, 306, 328, 352, 370, 398, 453, 455, 566, 615, 631, 656, 727, 793, 975, 1007, 1126, 1161, 1297, 1332, 1473, 1505, 1507, 1623, 1664], "permittivity_that_each_adds": [0.32, 0.29, 0.49, 0.12, 0.41, 0.09, 0.05, 0.04, 0.0, 0.08, 0.0, 0.0, 0.0, 0.0, 0.01, 0.02, 0.0, 0.0, 0.0, 0.0, 0.0, 0.0, 0.0, 0.0, 0.0, 0.06, 0.07, 0.0, 0.01, 0.0, 0.01, 0.02, 0.02, 0.03, 0.0, 0.0], "other_optical_frequencies_cm-1": [36, 41, 54, 60, 62, 90, 99, 107, 129, 159, 175, 216, 234, 270, 276, 299, 329, 351, 359, 395, 451, 458, 570, 615, 630, 656, 727, 793, 990, 1013, 1108, 1174, 1290, 1334, 1479, 1511, 1514, 1620, 1668], "highest_polar_longitudinal_frequency_cm-1": 1665}, "ground_state": {"method": "r²SCAN+rVV10", "program": "dft", "energy_above_hull_meV_per_atom": 357, "magnetic_order": "none"}, "notes_on_the_results": {"notes": ["Of the 2.16 that the ions add to the mean permittivity, 0.49 comes from the vibration at 79 cm⁻¹ (kinetic energy 55% F, 17% C, 14% O and 13% Tl), 0.41 from that at 91 cm⁻¹ (42% Tl, 36% F and 19% C) and 0.32 from that at 32 cm⁻¹ (48% F, 34% Tl and 18% C). The polar vibrations' mean frequency, weighted by what each adds and taken over inverse squares, is 59 cm⁻¹.", "The lowest optical vibration's kinetic energy is 48% F, 34% Tl and 18% C, and the highest one's 99% C.", "The structure's symmetry forbids piezoelectricity.", "The remaining notes are on the crystal's structure and ground state.", "Its volume ends 5% smaller than in the measured structure from which it began. The calculation leaves out thermal and zero-point expansion."]}, "run_times": {"this_property": ["r²SCAN+rVV10 finite-difference Γ-point phonons with their ground state (26 atoms, 60 k-points): 15 min on 16 vCPUs (Intel Xeon).", "r²SCAN DFPT permittivity and Born charges with their ground state (26 atoms, 60 k-points, further k-points of its own for the field's response): 80 s on 16 vCPUs (Intel Xeon).", "Together these used 4.4 vCPU-hours."]}}